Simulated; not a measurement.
{"formula": "Bi5Al3Cl12", "space_group": "R-3c", "property": "spin–orbit splittings at the band edges", "method": {"name": "r²SCAN with spin–orbit coupling", "program": "dft", "known_error": "In our tests on 11 semiconductors with no atom heavier than tellurium, r²SCAN's split-off energies were typically 5% under the measured ones (in Carrier and Wei, arXiv:cond-mat/0403409), while its gaps are usually too narrow, and its spin splittings have had only one test against measurement (Sakano et al., arXiv:1205.3005)."}, "notes": ["The bands, and so the gap, were made self-consistent with spin–orbit coupling, with no atom moved.", "The crystal has an inversion, which with time reversal keeps every level twofold, so no band's spins are split.", "The remaining notes are on the crystal's structure and ground state.", "Without spin–orbit coupling, the gap in r²SCAN+rVV10 of a compound of Pb, Bi or Po can be far wider than the real one, as it is in PbTe and Bi₂Te₃.", "With spin–orbit coupling a gap in r²SCAN+rVV10 is usually too narrow, so it needn't be nearer the real one than the gap without."], "caution": "The crystal's structure or ground state is in some doubt; see the notes after the results.", "values": {"r²SCAN_gap_without_the_coupling_eV": 2.05, "r²SCAN_gap_with_the_coupling_eV": 1.65, "valence_top_at": "Γ", "conduction_bottom_at": "Γ", "valence_spin_splitting_meV": 0, "valence_spin_splitting_coefficient_α_eV_Å": 0, "conduction_spin_splitting_meV": 0, "conduction_spin_splitting_coefficient_α_eV_Å": 0}, "structure": {"cell": {"a": 11.74, "c": 29.871}, "sites": [["Bi", "12c", 0, 0, 0.1711], ["Bi", "18e", 0.1606, 0, 0.25], ["Al", "18e", 0.5258, 0, 0.25], ["Cl", "36f", 0.0037, 0.4235, 0.1912], ["Cl", "36f", 0.0527, 0.216, 0.4103]], "relaxed_in": "r²SCAN+rVV10", "starting_structure": "a measured one from the Crystallography Open Database"}, "ground_state": {"method": "r²SCAN+rVV10", "program": "dft", "energy_above_hull_meV_per_atom": 16, "magnetic_order": "none"}, "notes_on_the_results": {"notes": ["Without the coupling, neither edge is a threefold level that lies clear of the other bands, so no split-off energy is given.", "The remaining notes are on the crystal's structure and ground state.", "The ground state's band edges weren't searched for again with spin–orbit coupling, so its gap with that may be too wide."]}, "run_times": {"this_property": ["r²SCAN single point (40 atoms, 2×2×2 k-mesh): 21 s on 4 vCPUs (AMD EPYC).", "r²SCAN single point (40 atoms, 50 k-points): 15 s on 16 vCPUs (AMD EPYC).", "r²SCAN single point with band energies, 2 runs (40 atoms, 2×2×2 k-mesh): 17 s (bands at 9 k-points) and 18 s (bands at 14 k-points) on 16 vCPUs (AMD EPYC).", "r²SCAN+SOC single point with band energies (40 atoms, 2×2×2 k-mesh, with a search for the band edges over many further k-points): 27 s on 16 vCPUs (AMD EPYC).", "Together these used 22 vCPU-minutes."]}}